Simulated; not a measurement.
{"property": "hyperfine couplings of a paramagnetic defect, as ESR and ENDOR would see them", "host": "β-Ga₂O₃", "formula": "Ga2O3", "defect": "Li on a site of Ga", "symbol": "Li_Ga", "charge": 1, "spin_S": "3/2", "lies_on": "site 1 of Ga's 2 kinds (4 O at a mean 1.84 Å in the crystal)", "method": "Every coupling is calculated by DFT, and not measured, in the plane-wave PAW program VASP 6.6.1 (a patched build), with the tensors as in Szász, Hornos, Marsman and Gali (Phys. Rev. B 88, 075202). Each is under its method's name: the screened hybrid HSE06; DD-PBE0, an unscreened hybrid with a share of 1/ε∞ = 0.265 of exact exchange (with ε∞ from r²SCAN in our DFT code); the meta-GGA r²SCAN; or the GGA PBEsol. With less exact exchange a trapped carrier tends to spread further. The cell has 170 sites, on r²SCAN's lattice from our DFT code, with the Γ point alone, a cutoff of 435 eV and the PAW files Ga_d_GW, Li_sv_GW and O. The starting structure and the spin came from an earlier search over sites, shapes and spins, in r²SCAN and HSE06 in our DFT code. HSE06 relaxed it at that spin, aiming at forces under 0.05 eV/Å. Each method was then made self-consistent at that one structure and spin, from HSE06's orbitals. The contact term includes VASP's perturbative term for the core's polarisation at O, which VASP finds with a GGA's potential in every method. It leaves out the frozen core's polarisation at Ga. No zero-field splitting is given, since this method can't give one for spins on heavier atoms or on separate anions. The calculation is scalar-relativistic, with no spin–orbit coupling, and so has no g shift and no orbital term. It has no vibrations either. Nuclear spins, moments and abundances are from EasySpin's table, after Stone (IAEA INDC(NDS)-0658 and 0650).", "lab_check": "For nuclei other than transition-metal guests' own, the method passed its check against 73 measured couplings of 45 centres: HSE06's median error in a coupling's size was 7%, with 65 within 30%. DD-PBE0's was 7%, r²SCAN's 10% and PBEsol's 19%. HSE06's median error in 16 measured quadrupole couplings' sizes was 8%, and 58 of 71 centres had the point group of their source's model. Signs weren't checked, and many of the measured values were read from abstracts or from others' tables. Another 8 measured centres have no finished calculation.", "known_error": "In tests in HSE06 on a few centres, the largest coupling of the atom with the most spin changed by up to 7% in a cell twice as large (5 centres, in SiC, AlN, Si₃N₄ and HfO₂), by up to 3% with a higher cutoff and finer grids (9 centres), and by under 1% when relaxed further (10). In the first two of those tests, weaker couplings changed by up to 11% and 6%. All of those were at the Γ point. For five more centres in smaller cells of InGaZnO₄, In₂O₃ and ZnO, three of them at a mean-value point, the higher cutoff and finer grids changed none by over 4%. In narrower gaps the spin reaches further, and the errors are larger: for Se⁺ in Si, in PBEsol, 512 sites on a mesh changed the nearest Si's coupling by about 20%, and a weaker one by over a factor of two. Each PAW file was tested on a few small radicals or free ions, against all-electron X2C in PySCF in the same functional, with the coupling's operator by our own code. Each isotope below has VASP's error in a for the worst test with s-like spin, and for the worst with pure p or d spin, whose a comes from polarisation alone, where there was such a test. Those errors are percentages of the all-electron HSE06 value, and a positive one lies on the side away from zero. With p or d spin, much of r²SCAN's and PBEsol's difference from HSE06 in a is this error in the core's treatment, so b and the atoms' spins compare the functionals more fairly. The field gradients weren't tested in that way. Quadrupole couplings of B, Zn, Ga, Ge and In may be somewhat off. Searching 61 defects again, with three times the random moves, found a lower state at 7 of their 183 stable charges (4%).", "definitions": "Couplings are for H = S·A·I, with the state's whole spin S, and include the sign of the isotope's magnetic moment. The isotropic part a is the contact term. The axial part b is half of the dipolar principal value of largest size, so an axial tensor has a + 2b along its axis and a − b across it. At g = 2, 28.0 MHz splits a line by 1 mT. Vzz is the electric field gradient's principal value of largest size, and η is |Vxx − Vyy|/|Vzz|. In the methods other than HSE06, b and Vzz are from the principal values whose axes lie nearest to HSE06's. An atom's spin is the net spin, in electrons, of all the space that is nearer to it than to any other atom, so a vacancy's is shared among its neighbours. The parts by angular momentum are those within its PAW sphere, which misses much of a diffuse orbital and can take in some of a neighbour's. Places are in Å from the defect's middle. They and the axes are in the Cartesian frame of the primitive cell below. A small v is a vacancy.", "notes": ["Another state, with Sz = 1/2, was relaxed too, and in HSE06 lies 0.01 eV above this one, which is too close to tell which is the ground state. That one has opposed spins, and so is a mixture of spin states, whose own energies usually lie further apart.", "The quadrupole coupling of Li may be somewhat too large. "], "structure_in_HSE06": {"in_words": "One Li lies on a 4-fold site of Ga, with 4 O at 1.81 to 1.93 Å.", "atoms_as_element_x_y_z_spin": ["Li 0.00 0.00 0.00 -0.01", "O 1.32 0.00 -1.25 0.00", "O -1.11 -1.54 -0.27 0.82", "O -1.11 1.54 -0.26 0.82", "O 0.23 0.00 1.91 0.93"]}, "spin_on_all_atoms_by_element": {"HSE06": {"Ga": -0.06, "Li": -0.01, "O": 3.07}, "DD-PBE0": {"Ga": -0.06, "Li": -0.01, "O": 3.06}, "r²SCAN": {"Ga": -0.06, "Li": -0.01, "O": 3.07}, "PBEsol": {"Ga": -0.05, "Li": -0.01, "O": 3.06}}, "isotopes": {"⁷Li": {"I": "3/2", "γ/2π_MHz/T": 16.548, "Q_barn": -0.04, "natural_abundance_percent": 92.41, "tests_on_radicals": {"with s-like spin": {"all_electron_a_in_HSE06_MHz": 385, "VASP's_error_percent": {"HSE06": -5, "r²SCAN": -7, "PBEsol": -4}}}}, "¹⁷O": {"I": "5/2", "γ/2π_MHz/T": -5.774, "Q_barn": -0.0256, "natural_abundance_percent": 0.038, "tests_on_radicals": {"with s-like spin": {"all_electron_a_in_HSE06_MHz": -275, "VASP's_error_percent": {"HSE06": 3, "r²SCAN": 15, "PBEsol": 6}}, "with pure p spin": {"all_electron_a_in_HSE06_MHz": -58.8, "VASP's_error_percent": {"HSE06": 5, "r²SCAN": 69, "PBEsol": 19}}, "VASP's_error_in_b_in_HSE06_percent": 2}}, "⁶⁹Ga": {"I": "3/2", "γ/2π_MHz/T": 10.248, "Q_barn": 0.171, "natural_abundance_percent": 60.108, "tests_on_radicals": {"with s-like spin": {"all_electron_a_in_HSE06_MHz": 1783, "VASP's_error_percent": {"HSE06": -1, "r²SCAN": -3, "PBEsol": 0}}, "with pure p spin": {"all_electron_a_in_HSE06_MHz": -310, "VASP's_error_percent": {"HSE06": 22, "r²SCAN": 31, "PBEsol": 5}}, "VASP's_error_in_b_in_HSE06_percent": -2}}}, "about_the_shells": "No symmetry was imposed on the runs. The approximate point group has those of the crystal's operations that keep the nearby atoms within 0.07 Å (0.2 Å in a flexible network, if its bonds match), and the main spins and their couplings within 15%, in HSE06 or on a mesh if one was run. Spins and tensors are averaged over it, since the supercell and its k-point often have less symmetry than the defect. Where they split like nuclei by more than that, the group found is too low. A shell is the nuclei of one element that lie about as far from the defect's middle and whose principal values match within about 5% of the largest, by symmetry or by chance. Its values are their mean, and its place, neighbours and axis are those of one of them. Only the defect's own atoms, those with the most spin and the most strongly coupled are given, and none that lies nearly as close to the defect's image in the next cell. The values are for one frozen structure, whose spin can be gathered on fewer atoms than ESR finds. A real centre that hops or tunnels between like distortions shows their average, and one on another of the host's sites may differ.", "approximate_point_group": "Cs", "shells": [{"nucleus": "⁷Li", "count": 1, "role": "the defect's own", "place_Å": "0.00 0.00 0.00", "from_the_nearest_atom_with_the_most_spin_Å": 1.93, "neighbours": "4 O at 1.81 to 1.93 Å", "spin_on_each_atom": {"HSE06": -0.008, "DD-PBE0": -0.008, "r²SCAN": -0.011, "PBEsol": -0.008}, "spin_in_its_sphere_in_HSE06": {"s": -0.001, "p": -0.003}, "isotropic_a_MHz": {"HSE06": -3.35, "DD-PBE0": -3.41, "PBEsol": -2.52}, "axial_b_MHz": {"HSE06": -0.65, "DD-PBE0": -0.66, "r²SCAN": -0.61, "PBEsol": -0.53}, "principal_values_in_HSE06_MHz": [-4.65, -2.83, -2.56], "axis_of_b_in_HSE06": "0.95 0.00 -0.31", "quadrupole_coupling_eQVzz/h_MHz": {"HSE06": 0.19, "DD-PBE0": 0.19, "r²SCAN": 0.17, "PBEsol": 0.15}}, {"nucleus": "¹⁷O", "count": 1, "role": "the one with the most spin in HSE06", "place_Å": "0.23 0.00 1.91", "neighbours": "1 Li at 1.93 Å and 2 Ga at 2.03 Å", "spin_on_each_atom": {"HSE06": 0.929, "DD-PBE0": 0.934, "r²SCAN": 0.877, "PBEsol": 0.73}, "spin_in_its_sphere_in_HSE06": {"s": 0.013, "p": 0.73}, "isotropic_a_MHz": {"HSE06": -16.5, "DD-PBE0": -16.9, "r²SCAN": -34.1, "PBEsol": -8.61}, "core's_part_of_a_in_HSE06_MHz": 38.7, "axial_b_MHz": {"HSE06": -44.7, "DD-PBE0": -45.0, "r²SCAN": -42.4, "PBEsol": -33.5}, "principal_values_in_HSE06_MHz": [-106, 28.3, 28.2], "axis_of_b_in_HSE06": "1.00 0.00 0.02", "quadrupole_coupling_eQVzz/h_MHz": {"HSE06": -14.8, "DD-PBE0": -14.9, "r²SCAN": -13.7, "PBEsol": -9.76}, "η_in_HSE06": 0.18}, {"nucleus": "¹⁷O", "count": 2, "place_Å": "-1.11 1.54 -0.26", "from_the_nearest_atom_with_the_most_spin_Å": 2.98, "neighbours": "2 Ga at 1.89 to 2.01 Å and 1 Li at 1.92 Å", "spin_on_each_atom": {"HSE06": 0.816, "DD-PBE0": 0.826, "r²SCAN": 0.744, "PBEsol": 0.637}, "spin_in_its_sphere_in_HSE06": {"s": 0.013, "p": 0.663}, "isotropic_a_MHz": {"HSE06": -20.3, "DD-PBE0": -20.7, "r²SCAN": -34.1, "PBEsol": -10.8}, "core's_part_of_a_in_HSE06_MHz": 35.6, "axial_b_MHz": {"HSE06": -41.5, "DD-PBE0": -42.0, "r²SCAN": -38.2, "PBEsol": -31.8}, "principal_values_in_HSE06_MHz": [-103, 21.4, 21.1], "axis_of_b_in_HSE06": "-0.23 -0.04 0.97", "quadrupole_coupling_eQVzz/h_MHz": {"HSE06": -12.2, "DD-PBE0": -12.4, "r²SCAN": -10.6, "PBEsol": -7.84}, "η_in_HSE06": 0.52}, {"nucleus": "¹⁷O", "count": 2, "place_Å": "-0.58 -1.53 -2.68", "from_the_nearest_atom_with_the_most_spin_Å": 4.91, "neighbours": "3 Ga at 1.85 to 2.01 Å", "spin_on_each_atom": {"HSE06": 0.143, "DD-PBE0": 0.137, "r²SCAN": 0.175, "PBEsol": 0.204}, "spin_in_its_sphere_in_HSE06": {"s": 0.005, "p": 0.128}, "isotropic_a_MHz": {"HSE06": -12.3, "DD-PBE0": -12.3, "r²SCAN": -14.3, "PBEsol": -9.15}, "core's_part_of_a_in_HSE06_MHz": 7.13, "axial_b_MHz": {"HSE06": -8.45, "DD-PBE0": -8.12, "r²SCAN": -9.98, "PBEsol": -11.0}, "principal_values_in_HSE06_MHz": [-29.2, -3.86, -3.78], "axis_of_b_in_HSE06": "-0.23 -0.01 0.97", "quadrupole_coupling_eQVzz/h_MHz": {"HSE06": 3.12, "DD-PBE0": 3.24, "r²SCAN": 2.46, "PBEsol": 2.07}, "η_in_HSE06": 0.1}, {"nucleus": "⁶⁹Ga", "count": 2, "place_Å": "-0.07 3.06 0.16", "from_the_nearest_atom_with_the_most_spin_Å": 3.54, "neighbours": "4 O at 1.82 to 1.89 Å", "spin_on_each_atom": {"HSE06": -0.006, "DD-PBE0": -0.006, "r²SCAN": -0.007, "PBEsol": -0.004}, "spin_in_its_sphere_in_HSE06": {"s": -0.005, "p": -0.01, "d": 0.005}, "isotropic_a_MHz": {"HSE06": -25.9, "DD-PBE0": -25.8, "r²SCAN": -26.6, "PBEsol": -24.0}, "axial_b_MHz": {"HSE06": 0.41, "DD-PBE0": 0.42, "r²SCAN": 0.45, "PBEsol": 0.46}, "principal_values_in_HSE06_MHz": [-26.6, -26.1, -25.1], "axis_of_b_in_HSE06": "-0.20 -0.16 0.97", "quadrupole_coupling_eQVzz/h_MHz": {"HSE06": -23.7, "DD-PBE0": -24.0, "r²SCAN": -21.9, "PBEsol": -20.3}, "η_in_HSE06": 0.99}, {"nucleus": "⁶⁹Ga", "count": 2, "place_Å": "-0.02 1.57 3.17", "from_the_nearest_atom_with_the_most_spin_Å": 2.03, "neighbours": "6 O at 1.93 to 2.06 Å", "spin_on_each_atom": {"HSE06": -0.007, "DD-PBE0": -0.007, "r²SCAN": -0.008, "PBEsol": -0.007}, "spin_in_its_sphere_in_HSE06": {"s": -0.004, "p": -0.007}, "isotropic_a_MHz": {"HSE06": -21.2, "DD-PBE0": -20.9, "r²SCAN": -22.5, "PBEsol": -24.6}, "axial_b_MHz": {"HSE06": -0.24, "DD-PBE0": -0.25, "r²SCAN": -0.32, "PBEsol": -0.24}, "principal_values_in_HSE06_MHz": [-21.7, -21.1, -20.8], "axis_of_b_in_HSE06": "-0.54 0.66 0.52", "quadrupole_coupling_eQVzz/h_MHz": {"HSE06": 13.5, "DD-PBE0": 13.6, "r²SCAN": 12.3, "PBEsol": 11.3}, "η_in_HSE06": 0.66}, {"nucleus": "⁶⁹Ga", "count": 2, "place_Å": "-3.11 -1.52 -0.50", "from_the_nearest_atom_with_the_most_spin_Å": 4.39, "neighbours": "6 O at 1.93 to 2.06 Å", "spin_on_each_atom": {"HSE06": -0.006, "DD-PBE0": -0.006, "r²SCAN": -0.007, "PBEsol": -0.005}, "spin_in_its_sphere_in_HSE06": {"s": -0.003, "p": -0.006}, "isotropic_a_MHz": {"HSE06": -19.1, "DD-PBE0": -18.9, "r²SCAN": -20.0, "PBEsol": -19.6}, "axial_b_MHz": {"HSE06": -0.21, "DD-PBE0": -0.21, "r²SCAN": -0.23, "PBEsol": -0.19}, "principal_values_in_HSE06_MHz": [-19.5, -19.1, -18.7], "axis_of_b_in_HSE06": "0.85 -0.41 -0.33", "quadrupole_coupling_eQVzz/h_MHz": {"HSE06": 10.5, "DD-PBE0": 10.6, "r²SCAN": 10.1, "PBEsol": 10.5}, "η_in_HSE06": 0.91}, {"nucleus": "⁶⁹Ga", "count": 1, "place_Å": "-1.53 0.00 -3.11", "from_the_nearest_atom_with_the_most_spin_Å": 5.33, "neighbours": "4 O at 1.83 to 1.86 Å", "spin_on_each_atom": {"HSE06": -0.004, "DD-PBE0": -0.004, "r²SCAN": -0.004, "PBEsol": -0.002}, "spin_in_its_sphere_in_HSE06": {"s": -0.002, "p": -0.004, "d": 0.001}, "isotropic_a_MHz": {"HSE06": -12.7, "DD-PBE0": -12.2, "r²SCAN": -16.8, "PBEsol": -16.1}, "axial_b_MHz": {"HSE06": 0.31, "DD-PBE0": 0.3, "r²SCAN": 0.41, "PBEsol": 0.45}, "principal_values_in_HSE06_MHz": [-13.0, -12.9, -12.1], "axis_of_b_in_HSE06": "-0.10 0.00 0.99", "quadrupole_coupling_eQVzz/h_MHz": {"HSE06": -16.8, "DD-PBE0": -16.8, "r²SCAN": -16.5, "PBEsol": -16.5}, "η_in_HSE06": 0.87}], "agreement_between_methods": {"about": "Each is against HSE06. The overlap is 1 − Σ|s − s′|/Σ(|s| + |s′|) over all atoms, and is 1 where their spins are the same. The counts and the mean are over the shells above that have a principal value of 5 MHz or more in HSE06, and the mean is of the changes' sizes, in the principal value whose axis lies nearest to that of HSE06's largest. DD-PBE0 has nearly HSE06's share of exact exchange in this host, so their agreement is little test.", "DD-PBE0": {"overlap_of_the_atoms'_spins": 0.99, "shells_with_the_same_sign_of_a": "7 of 7", "same_strongest_shell": true, "mean_change_in_the_largest_principal_value_percent": 2}, "r²SCAN": {"overlap_of_the_atoms'_spins": 0.93, "shells_with_the_same_sign_of_a": "7 of 7", "same_strongest_shell": true, "mean_change_in_the_largest_principal_value_percent": 12}, "PBEsol": {"overlap_of_the_atoms'_spins": 0.82, "shells_with_the_same_sign_of_a": "7 of 7", "same_strongest_shell": true, "mean_change_in_the_largest_principal_value_percent": 17}}, "host_crystal": {"space_group": "C2/m", "primitive_cell_Å": ["0.0000 3.0398 0.0000", "-1.3888 0.0000 5.6410", "6.1283 -1.5199 0.0022"], "supercell_matrix": [[-2, -2, -1], [-4, 1, 0], [1, -1, -2]], "nearest_image_Å": 12.6}, "run_times": ["a rough start in PBEsol or PBEsol+U, an HSE06 relaxation, and the couplings in HSE06 and then in the three other methods, in VASP (170 atoms): 7,138 s on 32 vCPUs (Intel Xeon).", "a rough start in PBEsol or PBEsol+U and an HSE06 relaxation of the other state, in VASP (170 atoms): 2,725 s on 32 vCPUs (AMD EPYC)."]}